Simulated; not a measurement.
{"formula": "KClO3", "space_group": "P2_1/m", "property": "relaxed structure and ground state", "method": {"name": "AM05", "program": "VASP 6.6.1", "in_general": "The crystal is relaxed with density functional theory in VASP, a plane-wave PAW code, using AM05, a GGA functional, with spin. DFT starts from a learned potential's guess (PET-MAD or PET-OMat) where that lies near the starting structure, and from the starting structure too where the guess goes far. A few collinear magnetic orders are tried wherever a moment survives, and the relaxation keeps the starting symmetry unless such an order lowers it. All this is at 0 K, for perfectly ordered crystals, without zero-point energy, spin–orbit coupling, a Hubbard U or long-range dispersion forces. VASP gives the energies, forces and stresses, and our own optimiser moves the atoms and the cell, with the stress corrected for the finite cutoff."}, "values": {"volume_Å3_per_atom": 18.69, "density_g_per_cm3": 2.18, "band_gap_eV": 5.54, "least_direct_gap_eV": 5.55, "magnetic_order": "none"}, "structure": {"cell": {"a": 4.719, "b": 5.717, "c": 7.397, "beta": 110.52}, "sites": [["K", "2e", 0.1369, 0.25, 0.2951], ["Cl", "2e", 0.4503, 0.25, 0.8159], ["O", "2e", 0.7886, 0.25, 0.8901], ["O", "4f", 0.3501, 0.0396, 0.6881]], "relaxed_in": "AM05", "starting_structure": "a measured one from the Crystallography Open Database", "before_relaxation": {"space_group": "P2_1/m", "cell": {"a": 4.63, "b": 5.568, "c": 6.968, "beta": 108.37}, "sites": [["K", "2e", 0.1469, 0.25, 0.2914], ["Cl", "2e", 0.4465, 0.25, 0.8255], ["O", "2e", 0.7844, 0.25, 0.8835], ["O", "4f", 0.3399, 0.0361, 0.6943]]}}, "measured": ["Measured at an unlisted temperature: a = 4.630 Å, b = 5.568 Å, c = 6.968 Å and β = 108.37° (Acta Crystallographica B 37, 913, 1981; COD 2106873). The relaxed volume is 9.6% larger. In the measured cell, the relaxed fractional coordinates put every atom within 0.08 Å of its measured place."], "notes_on_the_results": {"notes": ["Relaxed KClO₃: space group P2_1/m, 10 atoms in the primitive cell, 18.69 Å³ per atom, 2.18 g/cm³", "Neighbours: K has 9 O at 2.87 to 3.24 Å. Cl has 3 O at 1.50 Å. O1 has 1 Cl at 1.50 Å and 3 K (1 at 2.87 and 2 at 3.24 Å). O2 has 1 Cl at 1.50 Å and 3 K (1 at 2.87, 1 at 2.90 and 1 at 2.98 Å). The shortest K–Cl distance is 3.61 Å.", "Elemental Cl couldn't be calculated in AM05, so there is no formation energy.", "Elemental O couldn't be calculated in AM05, so there is no formation energy.", "Magnetism: no moments survive from a start with parallel spins.", "Band gap (AM05): 5.54 eV, indirect, from a point near k = (0.5, 0.2, −0.5) to a point near k = (0.5, 0.37, −0.5). At their nearest, the two edges' k-points lie 0.18 Å⁻¹ apart. The least direct gap is 5.55 eV, at a point near k = (0.5, 0.31, −0.5). Here k is in the reciprocal axes of the conventional cell."]}, "run_times": {"this_calculation": ["VASP, AM05 single point, 2 runs (10 atoms): 42 s (120 k-points) and 8.9 min (36 k-points, spin-polarised, light settings) on 16 vCPUs (AMD EPYC).", "The learned potential PET-OMat, finite-difference Hessian to precondition DFT's relaxation, 2 runs (10 atoms): 15 s each on 4 vCPUs (AMD EPYC).", "VASP, AM05 relaxation, 2 runs (10 atoms): 55 s (24 k-points, 3 steps) and 14 min (36 k-points, 6 steps) on 16 vCPUs (AMD EPYC).", "VASP, AM05 single point with band energies (10 atoms, 48 k-points, bands at 206 k-points): 2.1 min on 16 vCPUs (AMD EPYC).", "Together these used 7.0 vCPU-hours."]}}